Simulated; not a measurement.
{"formula": "Am", "space_group": "Fm-3m", "property": "magnetic ground state among collinear orders", "method": {"name": "r²SCAN", "program": "dft", "known_error": "On compounds of Ce, Yb and the actinides in our tests, it told rightly whether a magnet has a net moment or is an antiferromagnet in 29 of 41, and gave moments to 30 of 43 that have no magnetic order."}, "notes": ["The moments are spins alone, and a site's is that within a sphere whose radius is about 0.4 of its atom's shortest bond.", "The values with spin–orbit coupling rest on a further run, with no atom moved and the spins started along c. All the others leave it out.", "A partly filled 5f shell has several states in r²SCAN, and a calculation can end in one that is up to 0.1 eV per atom above the lowest, with another gap and another ranking of the magnetic orders. In our tests, r²SCAN's volumes for metals with moments on americium ran from 4 to 15% too large. In our tests against measurement, r²SCAN bound trivalent americium too weakly, by about 0.8 eV for each Am atom, and tetravalent by 0.4. So it can make americium divalent where it really isn't.", "The moments on americium are the spins alone, without the orbital moment. In trivalent americium, the usual kind, the orbital moment cancels the spin, so americium may really have no moment.", "DFT can miss strong correlation in the 5f bands of americium, so the real states at the Fermi level may be quite different.", "r²SCAN can give a metal moments that are too large, or that the real one lacks, and can choose the wrong order."], "caution": "Some of these results are doubtful; see the notes after them.", "structure": {"cell": {"a": 5.13}, "sites": [["Am", "4a", 0, 0, 0]], "relaxed_in": "r²SCAN", "starting_structure": "a measured one from the Crystallography Open Database"}, "values": {"magnetic_order": "antiferromagnetic", "kind_of_order_is_decided_in_this_method": true, "net_moment_μB_per_formula_unit": 0.0, "site_moments_μB": {"Am": [7.01, -7.01]}, "with_spin_orbit": {"sizes_of_spin_moments_μB": {"Am": 6.75}}, "without_it_on_the_same_k_points": {"sizes_of_spin_moments_μB": {"Am": 7.01}}, "list_of_orders": [{"order": "the ground state's order (spins opposed in 1/4 of the Am–Am pairs at 3.65 Å and half at 5.16 Å)", "energy_meV_per_magnetic_atom": -21}, {"order": "parallel spins", "energy_meV_per_magnetic_atom": 0}, {"order": "spins opposed in half of the Am–Am pairs at 3.65 Å and all at 5.16 Å", "energy_meV_per_magnetic_atom": 63}, {"order": "spins opposed in 2/3 of the Am–Am pairs at 3.65 Å and 1/3 at 5.16 Å", "energy_meV_per_magnetic_atom": 96}]}, "ground_state": {"method": "r²SCAN", "program": "dft", "energy_above_hull_meV_per_atom": 0}, "notes_on_the_results": {"notes": ["By their coarse meshes of k-points, the list's energies can be several meV off.", "Its volume ends 15% larger than in the measured structure from which it began, which is beyond the usual error.", "Spins are opposed in 1/4 of the Am–Am pairs at 3.63 Å and in half at 5.13 Å. The spins form (111) layers 3.0 Å apart, two up and two down.", "This is the lowest state found from five collinear starts. The list's distances and energies, per Am, are from rougher runs with fewer k-points, on the structure relaxed from parallel spins. With the two compared states relaxed and with the full k-points, this state lies 23 meV per Am below parallel spins. The list leaves out further states, from +107 up.", "By our own fit to the orders' energies, the couplings compete. So a non-collinear order, which this search leaves out, is likely to be lower.", "In its magnetic order, a distortion strains the crystal by up to 0.2% and shifts atoms by up to 0.02 Å, which is averaged out in the structure that is given.", "Spin–orbit coupling takes the ground state's density of states at the Fermi level from 1.01 to 1.68 per eV per atom. So large a change may come from a sharp peak, and is then unreliable."]}}